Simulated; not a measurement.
{"kind": "a ferroelectric domain wall's energy and its barrier to moving", "material": "SiC", "phase": "wurtzite (P6₃mc), whose non-polar parent has flat hexagonal layers. That phase is assumed, and needn't be the stable one, nor switch in practice", "condition": "a bulk crystal strained across its polar axis, by +4% in both directions, with c relaxed, as in a film", "wall": "180° wall on (10-10), the zigzag inversion boundary IDB*", "method": "Plane-wave PAW DFT at 0 K, with no applied field and no zero-point energy, in our DFT code, whose builds are named with the runs below. The main method is r²SCAN+rVV10, on whose forces the structures were relaxed. The periodic cell has 36 sites and two walls, and is 25 Å long. Its first two vectors are the single domain's, and its third was free, under that domain's own stress, so that the energies are enthalpies. The two domains were joined at a plane and relaxed, from 3 starts. The learned potential PET-MAD then relaxed 15 shaken or shifted copies of one wall, and found no other low form that passed our tests. The step is a climbing elastic band of 7 images, on which one wall moves by 2.77 Å to its next like place, everywhere at once. PET-MAD relaxed 4 starting paths, and DFT 2 of them, with steps that the potential proposed. All that was done again in r²SCAN and PBEsol, each from its own relaxed crystal. The values in LDA and HSE06 are single points on the main method's structures, stretched to each one's own lattice, which tend to agree better than separate relaxations would. Our DFT code's energies are on a 4×6×1 k-mesh through Γ, where the relaxations had it shifted, at a cutoff of 390 eV. Its search for lower electronic states was on for each of those points, which were closed shells, without spin. A real wall moves far more easily, by small nuclei and with the help of heat.", "numerical_checks": "In a few early wurtzites and PbTiO₃, VASP's wall energies and barriers on the same structures lay within 3% of these. In 19 walls a search three times as wide changed no energy by over 0.1%, and lowered no barrier by over 3.4 mJ/m² (7%). In short cells of 17 wurtzites and PbTiO₃ the RPA's wall energies lay 3 to 14% over r²SCAN's, and its barriers within 9%. In AgI, CuI and CuBr its energies were 25 to 290% higher, and its barriers up to 41%. In nine fluorites its energies lay within 3%, but for the Pbca wall's, which were about 10 mJ/m² (35 to 71%) lower, and its barriers were up to 54% higher. In longer cells GaN's values moved by under 1%, and the energy and barrier of PbTiO₃'s 90° wall by 1.5 and 11%.", "series": ["The 180° wall on (10-10), the zigzag inversion boundary IDB*, in bulk SiC that is strained across its polar axis, changing the biaxial strain"], "lab_check": "No measured barrier or binding energy was found, nor any directly measured wall energy, so those are unchecked. The main method met five of six marks on walls' structure and gap, which were set beforehand. At GaN's (10-10) wall one domain's Ga layers lie 7.5 pm along c from the other's N layers, against a measured 8 ± 1 (7% less), and the wall expands by 4.7 pm, against 0 ± 4, which is the miss (1.7% of the planes' spacing; Labat et al., doi:10.1021/acsnano.5b03857). That plane is lower than (11-20), as is seen. The gap there is unchanged within 0.4%, where luminescence suggests a fall of 0.55% (arXiv:1607.04036). That met its mark only barely, so small changes of a gap shouldn't be trusted. In GaN with 31% Sc, the steps between facing columns are 2% larger for the metals, and 15% smaller for N, than those imaged in a film that its authors modelled at that share (arXiv:2312.08645).", "wall_energy_mJ_per_m2": {"r²SCAN+rVV10": 391.2, "r²SCAN": 378.0, "PBEsol": 380.9, "LDA": 396.7, "HSE06": 390.5}, "barrier_to_one_step_mJ_per_m2": {"r²SCAN+rVV10": 853.7, "r²SCAN": 858.1, "PBEsol": 778.7, "LDA": 801.0, "HSE06": 871.0}, "agreement": "The methods agree on the sign of the wall's energy, and span 5% of the largest value. The methods agree on the sign of the barrier, and span 11% of the largest value.", "frame": "The wall lies in the xy plane, with the domain A above it and B below, and a step moves it upwards, so that B grows. From the non-polar parent, A's cations are shifted against its anions towards +x, and B's towards −x, and at a 90° wall both towards +z as well. A row is a line of atoms along x.", "in_r²SCAN+rVV10": {"single_domain": {"lattice_Å": {"a": 3.195, "c": 5.013}, "tensile_stress_GPa": {"a": 21.3, "c": 0.0}, "change_of_polarisation_as_the_wall_passes_by_Berry_phases_µC_per_cm2": 353.5}, "expansion_across_the_wall_pm": 4, "offset_of_A's_cation_lattice_from_B's_along_x_and_y_pm": [72, 0], "rows_across_the_wall": {"columns": "element, height above the wall (Å), shift along x (Å) from the middle of its three anions in the basal plane and the two along c", "rows": ["Si -4.6 -0.603", "Si -3.7 -0.608", "Si -1.8 -0.609", "Si -0.9 -0.506", "Si 0.9 0.506", "Si 1.8 0.609", "Si 3.7 0.608", "Si 4.6 0.603", "Si 6.5 0.604"]}, "bonds_and_charges": {"about": "An ion's neighbours are the counter-ions within 1.27 times the mean of its three shortest bonds.", "in_a_domain": {"Si": {"ions_by_number_of_neighbours": {"4": 2}, "shortest_mean_longest_bond_Å": [1.902, 1.932, 1.941], "least_and_most_Bader_charge": [2.82, 2.82]}, "C": {"least_and_most_Bader_charge": [-2.82, -2.82]}}, "within_2.9_Å_of_the_wall": {"Si": {"ions_by_number_of_neighbours": {"4": 4}, "shortest_mean_longest_bond_Å": [1.892, 1.926, 1.95], "least_and_most_Bader_charge": [2.81, 2.84]}, "C": {"least_and_most_Bader_charge": [-2.83, -2.83]}}, "the_same_at_the_top_of_the_step": {"Si": {"ions_by_number_of_neighbours": {"3": 1, "4": 4}, "shortest_mean_longest_bond_Å": [1.888, 1.916, 1.943], "least_and_most_Bader_charge": [2.66, 2.86]}, "C": {"least_and_most_Bader_charge": [-2.86, -2.7]}}}, "step": {"wall's_area_in_the_cell_Å2": 16.0, "images'_energies_meV": [0, 389, 860, 744, 551, 742, 860, 390, 0], "share_of_the_step's_dipole_by_formal_charges": [0.0, 0.12, 0.3, 0.39, 0.5, 0.61, 0.7, 0.88, 1.0], "furthest_move": "Si, by 0.71 Å", "order": "The cell's 2 moving rows go one after another.", "field_that_would_tilt_every_image_below_the_start_to_first_order_MV_per_cm": 33.0}}, "in_r²SCAN": {"lattice_Å": {"a": 3.198, "c": 5.018}, "tensile_stress_GPa": {"a": 21.2, "c": 0.0}, "change_of_polarisation_as_the_wall_passes_by_Berry_phases_µC_per_cm2": 353.0}, "in_PBEsol": {"lattice_Å": {"a": 3.199, "c": 5.009}, "tensile_stress_GPa": {"a": 20.3, "c": 0.0}, "change_of_polarisation_as_the_wall_passes_by_Berry_phases_µC_per_cm2": 351.0}, "band_edges": {"about": "On the k-mesh, with the potentials lined up in the middles of the domains.", "r²SCAN+rVV10": {"gap_of_a_single_domain_eV": 2.566, "gap_of_the_cell_with_walls_eV": 2.447, "shifts_of_its_valence_and_conduction_edges_eV": [0.09, -0.03]}, "HSE06": {"gap_of_a_single_domain_eV": 3.125, "gap_of_the_cell_with_walls_eV": 3.01, "shifts_of_its_valence_and_conduction_edges_eV": [0.09, -0.02]}}, "structure_in_r²SCAN+rVV10": {"about": "The atoms within 5.5 Å of the plane where the domains were joined, in Å.", "cell": [[5.013, 0.0, 0.0], [0.0, 3.195, 0.0], [0.0, 1.598, 24.992]], "atoms": ["Si -0.368 1.598 -4.625", "C 2.742 1.598 -4.628", "Si 2.136 0.000 -3.710", "C 0.235 0.000 -3.703", "Si -0.372 0.000 -1.852", "C 2.749 0.000 -1.862", "Si 2.141 1.598 -0.969", "C 0.232 1.598 -0.966", "Si 0.349 1.598 0.980", "C 2.258 1.598 0.978", "Si 2.862 3.196 1.864", "C -0.259 3.196 1.874", "Si 0.355 3.196 3.721", "C 2.255 3.196 3.715", "Si 2.858 1.598 4.638", "C -0.252 1.598 4.640"]}, "run_times": ["r²SCAN+rVV10 relaxation of the unit cell in our DFT code, with starts or steps proposed by the learned potential PET-MAD, and its Berry phases, 2 runs (4 atoms): 21 to 42 s each on 8 vCPUs (AMD EPYC).", "r²SCAN+rVV10 relaxations and elastic bands of a clean wall in our DFT code, with starts or steps proposed by the learned potential PET-MAD (36 atoms): 398 s on 16 vCPUs (AMD EPYC).", "r²SCAN+rVV10 single points in our DFT code, with a search for lower electronic states (36 atoms): 17 s on 16 vCPUs (AMD EPYC).", "LDA relaxation of the unit cell in our DFT code, with starts or steps proposed by the learned potential PET-MAD, and its Berry phases, 2 runs (4 atoms): 16 to 21 s each on 8 vCPUs (AMD EPYC).", "LDA single points in our DFT code, with a search for lower electronic states (36 atoms): 9 s on 16 vCPUs (AMD EPYC).", "HSE06 relaxation of the unit cell in our DFT code, with starts or steps proposed by the learned potential PET-MAD, 2 runs (4 atoms): 16 to 30 s each on 8 vCPUs (AMD EPYC).", "HSE06 single points in our DFT code, with a search for lower electronic states (36 atoms): 16 s on one H200.", "r²SCAN relaxation of the unit cell in our DFT code, with starts or steps proposed by the learned potential PET-MAD, and its Berry phases, 2 runs (4 atoms): 21 to 25 s each on 8 vCPUs (AMD EPYC).", "r²SCAN relaxations and elastic bands of a clean wall in our DFT code, with starts or steps proposed by the learned potential PET-MAD (36 atoms): 365 s on 16 vCPUs (AMD EPYC).", "r²SCAN single points in our DFT code, with a search for lower electronic states (36 atoms): 30 s on 16 vCPUs (AMD EPYC).", "PBEsol relaxation of the unit cell in our DFT code, with starts or steps proposed by the learned potential PET-MAD, and its Berry phases, 2 runs (4 atoms): 19 to 31 s each on 8 vCPUs (AMD EPYC).", "PBEsol relaxations and elastic bands of a clean wall in our DFT code, with starts or steps proposed by the learned potential PET-MAD (36 atoms): 223 s on 16 vCPUs (AMD EPYC).", "PBEsol single points in our DFT code, with a search for lower electronic states (36 atoms): 9 s on 16 vCPUs (AMD EPYC)."]}